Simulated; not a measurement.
{"formula": "YF3", "space_group": "Cmcm", "property": "Seebeck coefficient against doping and temperature", "of": {"carriers": "electrons"}, "method": {"name": "Boltzmann equation at a constant relaxation time, on r²SCAN's bands with spin–orbit coupling", "program": "The DFT code and BoltzTraP2 26.3.1", "known_error": "In our only tests with gaps over 1 eV in r²SCAN, on three oxides and TiCoSb, whose gaps reach 2.2 eV, it fell short of all 14 measured coefficients, typically by a third."}, "notes": ["BoltzTraP2 interpolated the bands from 150 k-points that symmetry leaves distinct, and misses further points near the edges by about 1 meV.", "Each mass is that of one parabolic band with as many electrons and the same conductivity or Seebeck coefficient.", "The values without an axis are for grains of all orientations side by side.", "While one sign of carrier conducts, the coefficient depends on how the relaxation time changes with energy, and not on its length. The second set of values has scattering in proportion to the density of states, which in doped crystals missed measurements by more, nearly always falling short, and sometimes had the wrong sign.", "Doping only moves the Fermi level in the static crystal's bands, which is crude at 10²¹ per cm³. Phonon drag and polarons are left out, and whether the crystal can be so doped or so heated isn't calculated.", "The remaining notes are on the crystal's structure and ground state.", "The gap of a halide in r²SCAN is typically 25 to 35% too narrow, by our tests."], "caution": "Some of these results are doubtful; see the notes after them.", "structure": {"cell": {"a": 3.588, "b": 7.747, "c": 6.886}, "sites": [["Y", "4c", 0, 0.2511, 0.25], ["F", "4c", 0, 0.5506, 0.25], ["F", "8f", 0, 0.1565, 0.5663]], "relaxed_in": "r²SCAN", "starting_structure": "a calculated one from the Open Quantum Materials Database"}, "values": {"net_doping_per_cm3": [1e+18, 1e+19, 1e+20, 1e+21], "seebeck_coefficient_microvolt_per_K": {"300 K": [-552, -355, -170, -53], "600 K": [-650, -452, -260, -111], "900 K": [-724, -526, -332, -166]}, "seebeck_coefficient_with_scattering_by_density_of_states_microvolt_per_K": {"300 K": [-498, -303, -126, -17], "600 K": [-587, -390, -198, -36], "900 K": [-644, -446, -250, -72]}, "seebeck_coefficient_by_axis_microvolt_per_K": {"a": {"300 K": [-554, -357, -172, -56], "600 K": [-656, -458, -266, -122], "900 K": [-740, -542, -348, -187]}, "b": {"300 K": [-553, -356, -170, -54], "600 K": [-648, -450, -258, -101], "900 K": [-710, -512, -316, -141]}, "c": {"300 K": [-549, -352, -166, -47], "600 K": [-646, -448, -256, -113], "900 K": [-728, -530, -337, -178]}}, "conductivity_over_relaxation_time_1e18_per_ohm_m_s": {"300 K": [0.018, 0.18, 1.7, 15], "600 K": [0.016, 0.16, 1.6, 13], "900 K": [0.013, 0.13, 1.3, 10]}, "conductivity_over_relaxation_time_by_axis_1e18_per_ohm_m_s": {"a": {"300 K": [0.017, 0.17, 1.7, 15], "600 K": [0.016, 0.16, 1.5, 13], "900 K": [0.013, 0.13, 1.3, 11]}, "b": {"300 K": [0.024, 0.24, 2.3, 20], "600 K": [0.021, 0.21, 2.1, 17], "900 K": [0.017, 0.17, 1.6, 13]}, "c": {"300 K": [0.012, 0.12, 1.2, 9.3], "600 K": [0.011, 0.11, 1.0, 8.1], "900 K": [0.0086, 0.086, 0.84, 7.0]}}, "fermi_level_above_the_conduction_band_bottom_eV": {"300 K": [-0.1, -0.04, 0.04, 0.2], "600 K": [-0.26, -0.14, -0.01, 0.17], "900 K": [-0.46, -0.28, -0.09, 0.12]}, "conductivity_mass_in_electron_masses": {"300 K": [1.6, 1.6, 1.6, 1.9], "600 K": [1.8, 1.8, 1.8, 2.2], "900 K": [2.2, 2.2, 2.3, 2.7]}, "seebeck_mass_in_electron_masses": {"300 K": [1.6, 1.6, 1.6, 1.8], "600 K": [1.7, 1.7, 1.7, 2.0], "900 K": [2.0, 2.0, 2.0, 2.4]}, "highest_power_factor_over_relaxation_time_1e10_W_per_m_K2_s": {"300 K": 5.1, "600 K": 16, "900 K": 29}, "doping_at_that_power_factor_per_cm3": {"300 K": 2e+20, "600 K": 1e+21, "900 K": 1e+21}, "seebeck_coefficient_at_that_power_factor_microvolt_per_K": {"300 K": -138, "600 K": -111, "900 K": -166}, "gap_of_these_bands_eV": 8.36}, "ground_state": {"method": "r²SCAN", "program": "dft", "energy_above_hull_meV_per_atom": 27, "magnetic_order": "none"}, "notes_on_the_results": {"notes": ["The bands have a gap of 8.36 eV, against a gap of 8.36 eV without spin–orbit coupling.", "Within 0.3 eV of their bottom, the conduction bands have minima at the zone-boundary point k = (0, 1, 0) (one valley) and at a point near k = (0.01, 0.05, 0.35) (2 valleys, 0.30 eV higher). Here k is in the reciprocal axes of the conventional cell. Valleys with a barrier of under 15 meV between them count as one.", "The highest power factor is sought among the dopings of 10¹⁷ to 10²¹ per cm³ that give the coefficient the carriers' own sign, and leave the Fermi level within 0.5 eV of the gap. At 600 and 900 K it is still rising at one of those limits.", "The remaining notes are on the crystal's structure and ground state.", "The crystal lies 27 meV per atom above another structure of this formula, a measured one (COD 4124705) in space group Pnma."]}, "run_times": {"this_property": ["r²SCAN+SOC single point with band energies, 2 runs (8 atoms, 120 k-points): 16 s (bands at 88 k-points) and 16 s (bands at 102 k-points) on 16 vCPUs (Intel Xeon).", "BoltzTraP2, band interpolation and Boltzmann transport (8 atoms, 13 bands, 150 irreducible k-points): 6 s on 4 vCPUs (AMD EPYC).", "BoltzTraP2, band interpolation and search for valleys (8 atoms, 13 bands, 150 irreducible k-points): 2 s on 4 vCPUs (AMD EPYC).", "Together these used 9.1 vCPU-minutes."]}}